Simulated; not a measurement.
{"formula": "FeCr2SeS3", "space_group": "Imm2", "property": "magnetic ground state among collinear orders", "method": {"name": "r²SCAN", "program": "dft", "known_error": "On insulators without a U in our tests, it told rightly whether a magnet has a net moment or is an antiferromagnet in 124 of 135, missed measured ordered moments by 0.4 μB on average, and gave an order to 9 of 22 that really have none. Its competing phases and elements may have used any of our builds. Put on one zero, their energies agreed within 0.13 meV per atom in nine of ten, but about one magnetic run in fifty ended in another state."}, "notes": ["The moments are spins alone, and a site's is that within a sphere whose radius is about 0.4 of its atom's shortest bond.", "A label such as Fe1 counts that element's sites, in the structure's order.", "r²SCAN's large moments can open a gap in a chalcogenide or pnictide of Fe, Co or Ni that is really a metal, as FeSe is, though a real gap may also be over twice as wide."], "caution": "Some of these results are doubtful; see the notes after them.", "structure": {"cell": {"a": 7.169, "b": 7.126, "c": 10.102}, "sites": [["Fe", "2a", 0, 0, 0], ["Fe", "2b", 0, 0.5, 0.223], ["Cr", "4c", 0.2439, 0, 0.3532], ["Cr", "4d", 0, 0.2482, 0.5981], ["Se", "4d", 0, 0.2596, 0.8467], ["S", "4c", 0.229, 0, 0.5911], ["S", "4c", 0.2748, 0, 0.115], ["S", "4d", 0, 0.2335, 0.3573]], "relaxed_in": "r²SCAN", "starting_structure": "a calculated one from the Materials Project"}, "values": {"magnetic_order": "ferrimagnetic", "kind_of_order_is_decided_in_this_method": true, "net_moment_μB_per_formula_unit": 2.0, "magnetisation_T": 0.18, "site_moments_μB": {"Fe1": -3.25, "Fe2": -3.29, "Cr1": 2.71, "Cr2": 2.76, "Se": -0.12, "S1": -0.11, "S2": -0.11, "S3": -0.09}, "list_of_orders": [{"order": "the ground state's order (spins opposed in none of the Cr1–Cr1 pairs at 3.52 Å, none of the Cr1–Cr2 pairs at 3.53 Å, all of the Cr1–Fe1 pairs at 3.99 Å and all of the Cr1–Fe2 pairs at 4.19 Å)", "energy_meV_per_magnetic_atom": -55}, {"order": "spins opposed in none of the Cr1–Cr1 pairs at 3.52 Å, all of the Cr1–Cr2 pairs at 3.53 Å, all of the Cr1–Fe1 pairs at 3.99 Å and none of the Cr1–Fe2 pairs at 4.19 Å", "energy_meV_per_magnetic_atom": -46}, {"order": "spins opposed in none of the Cr1–Cr1 pairs at 3.52 Å, all of the Cr1–Cr2 pairs at 3.53 Å, none of the Cr1–Fe1 pairs at 3.99 Å and none of the Cr1–Fe2 pairs at 4.19 Å", "energy_meV_per_magnetic_atom": -46}, {"order": "spins opposed in all of the Cr1–Cr1 pairs at 3.52 Å, half of the Cr1–Cr2 pairs at 3.53 Å, half of the Cr1–Fe1 pairs at 3.99 Å and half of the Cr1–Fe2 pairs at 4.19 Å", "energy_meV_per_magnetic_atom": -32}, {"order": "parallel spins", "energy_meV_per_magnetic_atom": 0}]}, "ground_state": {"method": "r²SCAN", "program": "dft", "energy_above_hull_meV_per_atom": 2}, "notes_on_the_results": {"notes": ["By their coarse meshes of k-points, the list's energies can be several meV off.", "Learned potentials relaxed some other structures of this formula and put them higher, and DFT didn't calculate them, so one may still be lower.", "Spins are parallel out to 3.67 Å, and opposed in all of the Cr1–Fe1 pairs at 3.97 Å and in all of the Cr2–Fe1 pairs at 4.13 Å.", "This is the lowest state found from 27 collinear starts. The list's distances and energies, per Fe or Cr atom, are from rougher runs with fewer k-points, on the structure relaxed from parallel spins. With the two compared states relaxed and with the full k-points, this state lies 58 meV per Fe or Cr atom below parallel spins. The list leaves out further states, from −41 up."]}}